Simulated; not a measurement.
{"formula": "Y4IrSn3", "space_group": "Pmm2", "property": "optical response and colour of a metal", "method": {"name": "r²SCAN", "program": "dft", "known_error": "In our tests on 21 metals, its reflectance near 633 nm missed the measured one by 4 percentage points in the median, but by 19 to 28 in copper, TiN and AuAl₂, and in an earlier test by 38 in VN."}, "notes": ["The spectrum is that of independent particles, without local fields or spin–orbit coupling. The free electrons' damping isn't calculated, but taken as 0.1 eV. The transitions between bands are smeared by 0.1 eV, and their lifetimes, which would smooth peaks and dips, are left out.", "A reflectance is a flat surface's at normal incidence, and the colour is that of its mirror reflection in daylight. They and ε are means over polarisations. The film is free-standing and has that mean ε, and the sunlight is AM1.5G. The sphere is far smaller than the wavelength, and a value for a range is a mean over photon energy.", "The lowest plasmon is taken as the first energy at which ε₁ rises through zero with an ε₂ under 2, or under 5 if that zero is sharp. The strongest peak of energy loss can lie far higher. Over 8 eV ε₁ often grazes zero, so the plasmon can be many eV wide, and another zero could have counted. Its energy hasn't been tested against measurement."], "values": {"unscreened_plasma_energy_of_free_electrons_eV": 2.64, "least_unscreened_plasma_energy_over_polarisations_eV": 1.58, "polarisation_of_plasmon_and_onset": "along a", "lowest_plasmon_eV": 13.45, "interband_onset_eV": null, "reflectance_percent": {"450 nm": 43, "550 nm": 42, "633 nm": 48, "650 nm": 50}, "permittivity_at_633_nm": {"ε1": -0.41, "ε2": 13}, "interband_ε2": {"0.5 eV": 66, "0.75 eV": 46, "1 eV": 22, "1.25 eV": 19, "1.5 eV": 21, "2 eV": 12, "3 eV": 11, "5 eV": 9.0}, "plasmonic_quality_−ε1/ε2_at_633_nm": 0.03, "colour_CIELAB": {"L*": 71, "a*": 3, "b*": 0, "C*": 3}, "sunlight_absorbed_by_an_opaque_piece_percent": 48, "daylight_through_a_10_nm_film_percent": 34, "width_of_hyperbolic_range_eV": 0.0, "absorption_of_a_small_sphere_in_water_um2_per_um3": {"400 to 700 nm": 18, "700 to 1350 nm": 6.8}, "mean_interband_ε2_from_800_to_2500_nm": 32}, "structure": {"cell": {"a": 4.352, "b": 4.297, "c": 11.166}, "sites": [["Y", "1a", 0, 0, 0], ["Y", "1b", 0, 0.5, 0.4544], ["Y", "1c", 0.5, 0, 0.6963], ["Y", "1d", 0.5, 0.5, 0.2026], ["Ir", "1a", 0, 0, 0.2551], ["Sn", "1b", 0, 0.5, 0.742], ["Sn", "1c", 0.5, 0, 0.4165], ["Sn", "1d", 0.5, 0.5, 0.9237]], "relaxed_in": "r²SCAN", "starting_structure": "a guess, made by putting other elements into a known structure and scaling its cell"}, "ground_state": {"method": "r²SCAN", "program": "dft", "energy_above_hull_meV_per_atom": 87, "magnetic_order": "none"}, "notes_on_the_results": {"notes": ["The free electrons' plasma energy is 2.64 eV (3.3 along a, 2.7 along b and 1.6 along c). The plasmon is given for light polarised along a, where the crystal conducts best. That polarisation's ε₁ first rises through zero at 1.26 eV, but with an ε₂ of 16 that is too damped to count as a plasmon. The lowest zero that is sharp, or has little loss, is the plasmon at 13.45 eV.", "For light polarised along a, the ε₂ of the transitions between bands is already over 1 at 0.3 eV, the lowest energy that is looked at, so no onset is given. A clear window, in which it stays under 1 just above the plasmon, is looked for only where the plasmon lies under 5 eV.", "At 633 nm, by axis, ε is −2.3 + 14i along a, −1.7 + 10i along b and 2.7 + 14i along c. Depending on the polarisation, it reflects 51% along a, 46% along b and 45% along c, a contrast of 6 points.", "The absorption of a small sphere of it in water has no strong, clear peak between 0.5 and 5 eV, but rises to 56 μm² per μm³ by 5 eV. The sphere's plasmon needs ε₁ near −3.5 and a small ε₂.", "From 3.49 eV to 4.74 eV, ε₁ is negative for one polarisation and positive for another, and that is the widest of several such stretches. But to count as hyperbolic it has to be larger in size than ε₂ in both, and no such range is 0.05 eV wide. Within that stretch it comes nearest at 4.08 eV, where ε is −2.2 + 8.8i along a, 1.1 + 10i along b and 2.1 + 8.6i along c."]}, "run_times": {"this_property": ["r²SCAN single point with independent-particle optics (8 atoms, 288 k-points, 144-point k-mesh for the optics, 136 bands, k·p interpolation between the k-points): 1.9 min on 4 vCPUs (AMD EPYC)."]}}